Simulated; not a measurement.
{"subject": "anatase TiO₂ with Si on 6.25% of the Ti sites (1.8×10²¹ cm⁻³)", "series": ["Dopants on 6.25% of the Ti sites of anatase TiO₂ (1.8×10²¹ cm⁻³)", "Si on Ti in anatase TiO₂"], "host": {"name": "anatase TiO₂", "space_group": "I4_1/amd", "conventional_vectors_ang": {"a": [3.778, 0.0, 0.0], "b": [0.0, 3.778, 0.0], "c": [0.0, 0.0, 9.58]}, "about": "Its lattice was relaxed beforehand in our DFT code, with r²SCAN.", "conduction_edge_at": "Γ", "valence_edge_at": "0.86 of the way from Γ to X"}, "cell": {"about": "One neutral dopant in a periodic cell with the undoped lattice, so the dopants form an ordered array, all of them substitutional, with no pairs, clusters or compensating defects. It doesn't show whether so much can be dissolved, or how much of it would be active in a real sample. In particular, one neutral dopant can't form a negative DX centre by taking another's electron.", "formula": "Ti15O32Si", "nearest_dopants_apart_ang": 7.6, "vectors_ang": [[-7.555, 0.0, 0.0], [0.0, -7.555, 0.0], [-3.778, -3.778, 9.58]]}, "structure": {"method": "r²SCAN in VASP 6.6.1 (our patched build), on a k-mesh of 4×4×4, shifted off Γ, with our own optimiser. PBEsol first relaxed 6 starts with no symmetry in a cell of 96 atoms: the dopant on its site, with its neighbours moved out or in, with a bond broken in either of two ways, and shaken. r²SCAN then relaxed the lowest few there, each with the symmetry that it nearly had, and the best once more with no symmetry and a bond stretched. The lowest, and up to three others that might be lower at this concentration, were then relaxed in this cell. A form with less symmetry is taken only if it's lower by about 0.03 eV. In r²SCAN, a dopant whose valence differs from the replaced atom's began with a moment, and unless one is given lost it, or was lower without it. A hybrid's own relaxation, which wasn't run, might trap a carrier that this leaves free.", "site": "Ti site, beside 6 O", "point_group": "-42m", "keeps_the_site's_symmetry": true, "dopant's_move_ang": 0.0, "bonds_ang": ["O 1.777", "O 1.777", "O 1.839", "O 1.839", "O 1.839", "O 1.839"], "the_replaced_atom's_bonds_ang": ["O 1.932", "O 1.932", "O 1.932", "O 1.932", "O 1.988", "O 1.988"], "atoms_near_the_dopant_ang": ["Si 0.000 0.000 0.000", "O 0.000 0.000 1.777", "O 0.000 0.000 -1.777", "O 0.000 -1.813 -0.310", "O 1.813 0.000 0.310", "O 0.000 1.813 -0.310", "O -1.813 0.000 0.310", "Ti 1.881 0.000 2.310", "Ti 0.000 -1.881 -2.310", "Ti -1.881 0.000 2.310", "Ti 0.000 1.881 -2.310"]}, "lattice_strain": {"method": "r²SCAN in VASP 6.6.1 (our patched build): the doped cell's stress, less the undoped cell's and corrected for the plane waves' cutoff and the forces left on its atoms, over the host's stiffness. This is the strain that would free the cell, to first order, averaged over the dopant's orientations. It includes the free carriers' own effect. The bands below are at the undoped lattice, and the gap's further change is the undoped host's under this strain, in r²SCAN.", "known_error": "Against measured lattices, for 17 dopants in Si, Ge, diamond, GaAs, GaSb and two oxides, the median error in the strain over the dopants' density was 0.25 Å³, or 9%, with every sign right, which passed our check. In those oxides, Nb's in SrTiO₃ was 1% too large, and Sn's in In₂O₃ 37% too small. It has no layered host.", "mean_linear_strain_percent": -0.511, "by_axis_percent": {"across c": -0.519, "along c": -0.493}, "linear_strain_over_the_dopants'_density_ang3": -2.79, "gap's_further_change_eV": 0.02}, "bands": {"method": "Each method is a self-consistent run in VASP 6.6.1 (our patched build) on the structure above, with a Gaussian smearing of 0.08 eV and no spin–orbit coupling. Our own script unfolds its orbitals by projecting them on the host's Bloch states. A doped cell's band edge is where most of the weight of the host's edge state has gone, so the dopant's own states may lie in the gap beyond it. Where the dopant splits degenerate states, an edge or valley is the mean of those that fold onto one k-point of the cell. Changes are from the same cell with no dopant, and an edge's own shift is against the mean potential at the cores of the host's atoms beyond the dopant's neighbours. A share on an atom is that of the weight within all the atoms' spheres. Carriers count as free where over half of their orbital (or 35%, if that gives a whole number of them) lies on the host's few states nearest the edge, or nearly all on its nearest dozen, and the edge itself holds some. Two filled orbitals that share one such state evenly count as one. The plane waves reach 430 eV, with the PAW files O_GW, Si_GW and Ti_sv. The array folds host states near the conduction edge onto each other, and the dopant's self-consistent potential mixes them. The scattering potential is the root-mean-square matrix element between those that first become nearly level, about 0.12 eV from the edge and 0.66 Å⁻¹ apart, times the cell's volume. Where a second band is nearly level at the same wavevector, the mean includes the element with it too, which may be zero by symmetry. In the Born approximation the rate of scattering between them goes as its square. It isn't a mobility, and says nothing of scattering between other states. It's left out where the dopant mixes them strongly with further levels.", "known_error": "For 11 isovalent dopants in tetrahedral hosts and In₂O₃, HSE06's change of gap, with the lattice free, always had the measured sign, and a median error of 0.02 eV, or 18% (15 to 34% in the meta-GGAs). It missed our check on the differences between one host's dopants. In our tests on F in ZnO and Al in Si, a cutoff of 620 eV with finer grids moved the meta-GGAs' change of gap, Fermi level and mass by at most 1%. For Al in 54 atoms of Si, a finer k-mesh moved HSE06's by 3%, 1% and under 1%. The array's shape matters. For 147 dopants in two shapes of cell, scaled to one concentration, r²SCAN's change of gap differed by a median of 0.012 eV (28% of it), and for one in ten by over 0.04 eV, or more than its own size.", "HSE06, a screened hybrid": {"k_mesh": "3×3×3, through Γ", "spin": "It was run without spin.", "outcome": "It gives no free carriers.", "undoped_gap_eV": 3.605, "gap_change_eV": 0.017, "conduction_edge": {"shift_eV": 0.083, "weight_kept_percent": 93, "on_the_dopant_percent": 0.1}, "valence_edge": {"shift_eV": 0.066, "weight_kept_percent": 96, "on_the_dopant_percent": 0.0, "split_between": [{"shift_eV": -0.04, "weight_percent": 52}, {"shift_eV": 0.208, "weight_percent": 42}]}, "gap_between_the_cell's_filled_and_empty_bands_at_the_k_points_run_eV": 3.451, "conduction_band_at_the_level_that_one_electron_for_each_dopant_would_reach": {"slope_over_the_undoped_band's": 0.96, "at_each_pair_of_k_points": [0.94, 0.95, 0.96, 0.96], "with_only_the_seven_nearest_put_down_to_the_array": 0.95, "with_the_array's_own_slowing": 0.91, "weight_kept_percent": 91, "on_the_dopant_percent": 0.0, "on_the_replaced_atom_when_undoped_percent": 6.0}, "scattering_potential_for_electrons_eV_ang3": 30.0, "notes": ["The cell's own gap is narrower than that between these edges, since other states lie between them."]}, "r²SCAN, a meta-GGA": {"k_mesh": "6×6×6, shifted off Γ", "spin": "It was run without spin.", "outcome": "It gives no free carriers.", "undoped_gap_eV": 2.548, "gap_change_eV": 0.007, "conduction_edge": {"shift_eV": 0.072, "weight_kept_percent": 93, "on_the_dopant_percent": 0.1}, "valence_edge": {"shift_eV": 0.065, "weight_kept_percent": 96, "on_the_dopant_percent": 0.0, "split_between": [{"shift_eV": -0.039, "weight_percent": 53}, {"shift_eV": 0.208, "weight_percent": 41}]}, "gap_between_the_cell's_filled_and_empty_bands_at_the_k_points_run_eV": 2.384, "conduction_band_at_the_level_that_one_electron_for_each_dopant_would_reach": {"slope_over_the_undoped_band's": 0.96, "at_each_pair_of_k_points": [0.95, 0.96, 0.96, 0.96], "with_only_the_seven_nearest_put_down_to_the_array": 0.96, "with_the_array's_own_slowing": 0.91, "weight_kept_percent": 90, "on_the_dopant_percent": 0.0, "on_the_replaced_atom_when_undoped_percent": 6.0}, "scattering_potential_for_electrons_eV_ang3": 26.0, "notes": ["The cell's own gap is narrower than that between these edges, since other states lie between them."]}, "TASK, a meta-GGA made for band gaps": {"k_mesh": "6×6×6, shifted off Γ", "spin": "It was run without spin.", "outcome": "It gives no free carriers.", "undoped_gap_eV": 2.994, "gap_change_eV": 0.008, "conduction_edge": {"shift_eV": 0.073, "weight_kept_percent": 92, "on_the_dopant_percent": 0.0}, "valence_edge": {"shift_eV": 0.066, "weight_kept_percent": 96, "on_the_dopant_percent": 0.0, "split_between": [{"shift_eV": -0.036, "weight_percent": 54}, {"shift_eV": 0.221, "weight_percent": 40}]}, "gap_between_the_cell's_filled_and_empty_bands_at_the_k_points_run_eV": 2.816, "conduction_band_at_the_level_that_one_electron_for_each_dopant_would_reach": {"slope_over_the_undoped_band's": 0.96, "at_each_pair_of_k_points": [0.95, 0.97, 0.97, 0.97], "with_only_the_seven_nearest_put_down_to_the_array": 0.96, "with_the_array's_own_slowing": 0.91, "weight_kept_percent": 90, "on_the_dopant_percent": 0.0, "on_the_replaced_atom_when_undoped_percent": 6.0}, "scattering_potential_for_electrons_eV_ang3": 25.0, "notes": ["The cell's own gap is narrower than that between these edges, since other states lie between them."]}, "LAK, a meta-GGA made for gaps and bonding": {"k_mesh": "6×6×6, shifted off Γ", "spin": "It was run without spin.", "outcome": "It gives no free carriers.", "undoped_gap_eV": 2.74, "gap_change_eV": 0.003, "conduction_edge": {"shift_eV": 0.07, "weight_kept_percent": 93, "on_the_dopant_percent": 0.1}, "valence_edge": {"shift_eV": 0.067, "weight_kept_percent": 96, "on_the_dopant_percent": 0.0, "split_between": [{"shift_eV": -0.037, "weight_percent": 54}, {"shift_eV": 0.216, "weight_percent": 41}]}, "gap_between_the_cell's_filled_and_empty_bands_at_the_k_points_run_eV": 2.565, "conduction_band_at_the_level_that_one_electron_for_each_dopant_would_reach": {"slope_over_the_undoped_band's": 0.96, "at_each_pair_of_k_points": [0.95, 0.96, 0.96, 0.96], "with_only_the_seven_nearest_put_down_to_the_array": 0.95, "with_the_array's_own_slowing": 0.91, "weight_kept_percent": 91, "on_the_dopant_percent": 0.0, "on_the_replaced_atom_when_undoped_percent": 6.0}, "scattering_potential_for_electrons_eV_ang3": 25.0, "notes": ["The cell's own gap is narrower than that between these edges, since other states lie between them."]}, "agreement": "The methods agree on the number of free carriers. At the undoped lattice the gap widens in HSE06, and changes by no more than 0.01 eV in r²SCAN, TASK and LAK."}, "repeat_in_a_second_code": {"method": "This case was drawn to be run in PBEsol in both VASP and Quantum ESPRESSO 7.5 (PseudoDojo's norm-conserving potentials, at 90 Ry), on the same structure and k-points. That tests the programs and potentials, and not the functional or our unfolding, since both take VASP's weights. Nor are these strains predictions, as the atoms aren't at rest in PBEsol.", "gap_change_eV": {"VASP": 0.016, "Quantum ESPRESSO": 0.014}, "conduction_band's_slope_over_the_undoped_one's": {"VASP": 0.966, "Quantum ESPRESSO": 0.966, "difference_percent": 0}, "scattering_potential_for_electrons_eV_ang3": {"VASP": 27, "Quantum ESPRESSO": 27, "difference_percent": 0}, "linear_strain_over_the_dopants'_density_ang3": {"VASP": -2.37, "Quantum ESPRESSO": -2.37, "difference_percent": 0}}, "run_times": ["PBEsol bands of the doped cell in Quantum ESPRESSO (48 atoms): 1,403 s on 32 vCPUs (AMD EPYC).", "PBEsol bands of the undoped cell in Quantum ESPRESSO (48 atoms): 942 s on 32 vCPUs (AMD EPYC)."]}